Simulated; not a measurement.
{"formula": "AgCd2AlSe4", "space_group": "I-42m", "property": "Seebeck coefficient against doping and temperature", "of": {"carriers": "holes"}, "method": {"name": "Boltzmann equation at a constant relaxation time, on HSE06's bands with spin–orbit coupling, as our own script fitted them to its levels and r²SCAN's", "program": "The DFT code and BoltzTraP2 26.3.1"}, "notes": ["BoltzTraP2 interpolated the bands from 199 k-points that symmetry leaves distinct, and misses further points near the edges by about 2 meV.", "Each mass is that of one parabolic band with as many holes and the same conductivity or Seebeck coefficient.", "The values without an axis are for grains of all orientations side by side.", "While one sign of carrier conducts, the coefficient depends on how the relaxation time changes with energy, and not on its length. The second set of values has scattering in proportion to the density of states, which in doped crystals missed measurements by more, nearly always falling short, and sometimes had the wrong sign.", "Doping only moves the Fermi level in the static crystal's bands, which is crude at 10²¹ per cm³. Phonon drag and polarons are left out, and whether the crystal can be so doped or so heated isn't calculated.", "The remaining notes are on the crystal's structure and ground state.", "r²SCAN+rVV10 puts Cu's and Ag's filled d levels too high, so such a compound's gap is typically 0.6 to 1.1 eV too narrow, and can close."], "caution": "Some of these results are doubtful; see the notes after them.", "values": {"net_doping_per_cm3": [1e+18, 1e+19, 1e+20, 1e+21], "seebeck_coefficient_microvolt_per_K": {"300 K": [539, 345, 180, 89], "600 K": [688, 491, 301, 145], "900 K": [756, 558, 362, 180]}, "seebeck_coefficient_with_scattering_by_density_of_states_microvolt_per_K": {"300 K": [434, 242, 86, 4], "600 K": [567, 370, 184, 58], "900 K": [652, 455, 262, 110]}, "seebeck_coefficient_by_axis_microvolt_per_K": {"a": {"300 K": [554, 359, 188, 92], "600 K": [695, 498, 307, 147], "900 K": [760, 562, 366, 182]}, "c": {"300 K": [516, 324, 168, 85], "600 K": [675, 478, 290, 139], "900 K": [747, 549, 354, 174]}}, "conductivity_over_relaxation_time_1e18_per_ohm_m_s": {"300 K": [0.03, 0.3, 2.7, 19], "600 K": [0.022, 0.21, 2.1, 17], "900 K": [0.017, 0.17, 1.7, 15]}, "conductivity_over_relaxation_time_by_axis_1e18_per_ohm_m_s": {"a": {"300 K": [0.027, 0.27, 2.6, 19], "600 K": [0.021, 0.21, 2.0, 17], "900 K": [0.017, 0.17, 1.7, 15]}, "c": {"300 K": [0.036, 0.35, 2.9, 19], "600 K": [0.023, 0.23, 2.1, 16], "900 K": [0.017, 0.17, 1.7, 14]}}, "fermi_level_below_the_valence_band_top_eV": {"300 K": [-0.09, -0.03, 0.04, 0.16], "600 K": [-0.26, -0.14, -0.02, 0.13], "900 K": [-0.47, -0.29, -0.11, 0.09]}, "conductivity_mass_in_electron_masses": {"300 K": [0.94, 0.95, 1.1, 1.5], "600 K": [1.3, 1.3, 1.4, 1.7], "900 K": [1.7, 1.7, 1.7, 1.9]}, "seebeck_mass_in_electron_masses": {"300 K": [1.4, 1.5, 1.7, 3.2], "600 K": [2.3, 2.3, 2.4, 2.9], "900 K": [2.5, 2.5, 2.6, 2.7]}, "highest_power_factor_over_relaxation_time_1e10_W_per_m_K2_s": {"300 K": 16, "600 K": 35, "900 K": 47}, "doping_at_that_power_factor_per_cm3": {"300 K": 1e+21, "600 K": 1e+21, "900 K": 1e+21}, "seebeck_coefficient_at_that_power_factor_microvolt_per_K": {"300 K": 89, "600 K": 145, "900 K": 180}, "with_a_coefficient_of_at_least_100_microvolt_per_K": {"highest_power_factor_over_relaxation_time_1e10_W_per_m_K2_s": {"300 K": 14}, "doping_at_that_power_factor_per_cm3": {"300 K": 7e+20}, "seebeck_coefficient_at_that_power_factor_microvolt_per_K": {"300 K": 100}}, "gap_of_these_bands_eV": 1.79}, "structure": {"cell": {"a": 6.048, "c": 11.497}, "sites": [["Ag", "2a", 0, 0, 0], ["Cd", "4d", 0, 0.5, 0.25], ["Al", "2b", 0, 0, 0.5], ["Se", "8i", 0.2317, 0.2317, 0.3836]], "relaxed_in": "r²SCAN+rVV10", "starting_structure": "a calculated one, made by putting other elements into a structure from the Materials Project or the Crystallography Open Database and relaxing it with the learned potential PET-OMat"}, "ground_state": {"method": "r²SCAN+rVV10", "program": "dft", "energy_above_hull_meV_per_atom": 0, "magnetic_order": "none"}, "notes_on_the_results": {"notes": ["The bands are r²SCAN's, corrected by a fit to HSE06's own levels at 36 k-points. Near the edges the fit misses a point that is left out of it by about 2 meV, on average.", "The bands have a gap of 1.79 eV, against a gap of 1.28 eV in r²SCAN with spin–orbit coupling.", "Within 0.3 eV of their top, the valence bands have maxima at Γ (one valley), at Γ (one valley, 0.12 eV lower), at a point near k = (0.53, 0, 0) (4 valleys, with one spin, 0.16 eV lower) and at a point near k = (0.54, 0, 0.01) (4 valleys, with one spin, 0.18 eV lower). Here k is in the reciprocal axes of the conventional cell. Valleys with a barrier of under 15 meV between them count as one. Where the coupling parts the spins, a valley that is named for a point may lie beside it.", "The highest power factor is sought among the dopings of 10¹⁷ to 10²¹ per cm³ that give the coefficient the carriers' own sign, and leave the Fermi level within 0.5 eV of the gap. At 300, 600 and 900 K it is still rising at one of those limits. At 300 K its coefficient is under 100 μV/K in size, so the carriers' own conduction of heat would leave a poor thermoelectric."], "on_the_method": {"known_error": "In our only tests with gaps over 1 eV in r²SCAN, on three oxides and TiCoSb, whose gaps reach 2.2 eV, it fell short of all 14 measured coefficients, typically by a third."}}, "run_times": {"this_property": ["r²SCAN single point, 2 runs (8 atoms): 8 s (75 k-points) and 16 s (200 k-points) on 4 vCPUs (AMD EPYC).", "r²SCAN single point with band energies, 2 runs (8 atoms, 75 k-points): 9 s (bands at 3 k-points) and 17 s (bands at 49 k-points) on 4 vCPUs (AMD EPYC).", "r²SCAN+SOC single point with band energies, 4 runs (8 atoms, 75 k-points): from 15 s (bands at 16 k-points) to 44 s (bands at 116 k-points) on 16 vCPUs (AMD EPYC), summing to 1.9 min.", "r²SCAN+SOC single point with band energies, 3 runs (8 atoms, 75 k-points): from 25 s (bands at 2 k-points) to 39 s (bands at 8 k-points) on 4 vCPUs (AMD EPYC), summing to 95 s.", "Gaussian-process model of a hybrid's correction to the bands, 3 runs: 1 to 2 s each on 4 vCPUs, summing to 5 s.", "HSE06+SOC single point with band energies, 2 runs (8 atoms, 16 k-points, light settings): 3.6 min (bands at 18 k-points) and 3.8 min (bands at 13 k-points) on 16 vCPUs (AMD EPYC).", "BoltzTraP2, band interpolation and Boltzmann transport (8 atoms, 10 bands, 199 irreducible k-points): 15 s on 4 vCPUs (Intel Xeon).", "BoltzTraP2, band interpolation and search for valleys (8 atoms, 10 bands, 199 irreducible k-points): 11 s on 4 vCPUs (Intel Xeon).", "Together these used 2.7 vCPU-hours."]}}